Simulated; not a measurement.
{"formula": "CsSbO3", "space_group": "R-3", "property": "band gap", "method": {"name": "HSE06, without phonons or spin–orbit coupling, but for the values that name the coupling", "program": "dft", "known_error": "In our tests on crystals other than halides to which it gave 4 to 6 eV, HSE06 missed 14 measured band gaps by 0.4 eV on average, nearly always too narrow, and 28 edges of absorption by as much, either way."}, "notes": ["HSE06's band edges were sought on its k-mesh, at points where the ground state's bands lie at or near their edges, and where its own levels pointed to a narrower gap. So a place that symmetry doesn't fix is usually taken from those bands, and is only rough.", "The change that spin–orbit coupling makes to the gap is from HSE06 made self-consistent with it.", "Coordinates of k are in the reciprocal axes of the conventional cell."], "caution": "The crystal's structure or ground state is in some doubt; see the notes after the results.", "structure": {"cell": {"a": 5.462, "c": 21.493}, "sites": [["Cs", "6c", 0, 0, 0.13], ["Sb", "6c", 0, 0, 0.3339], ["O", "18f", -0.0015, 0.4093, 0.0535]], "relaxed_in": "r²SCAN+rVV10", "starting_structure": "a calculated one, made by putting other elements into a structure from the Materials Project or the Crystallography Open Database and relaxing it with the learned potential PET-OMat"}, "values": {"band_gap_eV": 4.39, "gap_type": "indirect", "valence_top_at": "near k = (0.32, 0.19, 0.65)", "conduction_bottom_at": "Γ", "least_direct_gap_eV": 4.59, "least_direct_gap_at": "Γ", "band_gap_with_spin_orbit_eV": 4.39, "least_direct_gap_with_spin_orbit_eV": 4.56}, "ground_state": {"method": "r²SCAN+rVV10", "program": "dft", "energy_above_hull_meV_per_atom": 0, "band_gap_eV": 3.34, "band_gap_with_spin_orbit_eV": 3.34, "magnetic_order": "none"}, "notes_on_the_results": {"notes": ["The remaining notes are on the crystal's structure and ground state.", "The crystal's relaxation moved far from the starting structure.", "The crystal's strongest bonds, judged by their lengths, formed layers before its relaxation, and now form a three-dimensional network."]}, "run_times": {"this_property": ["HSE06 single point with band energies, 2 runs (10 atoms): 5 s (25 k-points, bands at 1 k-point) and 19 s (32 k-points, bands at 2 k-points) on 16 vCPUs (Intel Xeon).", "HSE06+SOC single point with band energies (10 atoms, 25 k-points, bands at 1 k-point): 25 s on 16 vCPUs (AMD EPYC).", "Together these used 13 vCPU-minutes."]}}